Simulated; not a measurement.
{"material": "amorphous SiO₂/largely crystalline HfO₂ with an oxide layer of 75% P and 25% Po", "family": "dipole layers between amorphous silica and largely crystalline hafnia", "design": {"dopant": "P", "codopant": "Po", "share": 25}, "added_cations_1e14_per_cm2": {"P": 5.44, "Po": 1.81}, "method": "Learned potentials made this structure. NEP89 quenched the two films, and PET-MAD relaxed them, and then, with every mass set to 25 u, melted the middle of the stack at 5000 K, held it at 3200 K for 4.5 ps, cooled it to 1400 K in 9 ps and then to 100 K, and relaxed it. r²SCAN at 500 eV (PAW, Γ point, dipole correction) then relaxed it for up to 12 steps, towards 0.12 eV/Å. Atoms tagged 0 stayed where the potentials put them, and those tagged 2 moved as one body. The undoped stacks' and crystalline oxides' values were calculated beforehand in the DFT code, with the same PAW files. A threshold shift is the vacuum step of a blank, which is the same stack with a layer of HfO₂, less this stack's. In trials with P alone, no chain of bonds joined the silica to the hafnia in 3 of 16 cells. The shift of such a cell is that of two separate faces with the oxide between them, and not of a bonded gate stack.", "check_against_measurements": "This method missed its check: for six elements, differences between mean shifts were 0.32 V off, where 0.25 was allowed and predicting no change gives 0.44. That supports a large change's direction, and not its size. The other quantities are unchecked. No measured shift was compared for P. No measured shift was compared for Po.", "limits": "There is no silicon channel, gate metal or fixed charge, and the layer was put at the interface by hand. The potentials have no explicit long-range electrostatics. PET-MAD's energies favour large dipoles more than r²SCAN's do, so it probably exaggerates differences between layers. The slab's free faces can set its gap. The melt's height is fixed by an assumed volume for each oxide, which the added thickness mostly repeats.", "note": "This is one small glass. Its step scatters from glass to glass by 0.6 to 1.2 V, depending on the layer, so only the mean of many is a prediction. A state's shares are as the DFT code divides it among the atoms, and another division would give other shares.", "zero_of_the_shifts": "The blank only adds HfO₂ to HfO₂, which should shift nothing, yet its vacuum step lies 0.26 ± 0.05 V from that of the stack with no layer, for an unknown cause. So the zero of these shifts is unsure by about that much, and those from the blank were mostly more negative than the measured ones.", "threshold_shift_of_all_cells_V": {"mean": -1.216, "standard_error": 0.086, "cells": 121, "mean_from_the_stack_with_no_layer": -0.967}, "r2SCAN": {"vacuum_step_hafnia_less_silica_eV": 2.066, "slab_gap_eV": 1.871, "highest_filled_state_shares": {"O": 0.96, "Si": 0.0, "Hf": 0.04, "P": 0.0, "Po": 0.0}, "lowest_empty_state_shares": {"O": 0.51, "Si": 0.02, "Hf": 0.01, "P": 0.01, "Po": 0.45}, "threshold_shift_V": -3.674, "largest_force_left_eV_per_angstrom": 0.078, "dopants": {"P": {"effective_coordination_number": 3.89, "oxygen_bond_angstrom": 1.538, "share_of_its_oxygens_on_Si": 0.05, "share_of_its_oxygens_on_Hf": 0.68}, "Po": {"effective_coordination_number": 2.84, "oxygen_bond_angstrom": 2.0, "share_of_its_oxygens_on_Si": 0.0, "share_of_its_oxygens_on_Hf": 0.17}}, "Si_O_Si_bridges": 46, "oxygens_on_one_Si": 3, "O_O_bonds": 0}, "structure_from_the_learned_potentials": {"cell_angstrom": [10.5, 10.5, 30.0], "elements": "O O O Si O Si O Si O O O Si Si O Si O Si O O Si O O O Si Si O O O Si Si O Si O Si O Si O Si O Si O O Si O Si O O O O Si O O O O O O O O O O Si O Si O Si O O O O O Si O Hf Hf O Hf O O O O O O Hf O Hf Hf O Hf O Hf O O O O O Hf Hf Hf O O Hf O Hf O O O O Hf Hf O O O Hf O O O Hf O O Hf O O O Hf O O O O O O Hf O Hf O O O Hf O O Hf O O Hf O P O P O O Po O O O O P O O O O O O O O P Po O O P O P O", "tags": "111010011010001111101001000000111001010101100100101101010011110010001110222112122122121111221112111212121121212122121122212221212111212212121221111111111111111111111111111", "positions_angstrom": [[2.645, 5.815, 9.858], [3.97, 1.834, 11.773], [4.411, 0.289, 9.678], [3.048, 6.274, 8.388], [6.821, 5.372, 12.004], [3.704, 4.766, 5.923], [3.866, 1.414, 7.433], [4.374, 0.312, 11.311], [0.561, 9.364, 12.073], [5.513, 8.206, 5.308], [5.278, 5.874, 14.1], [8.765, 9.824, 6.241], [5.03, 0.634, 8.25], [2.208, 0.648, 5.484], [2.009, 8.902, 11.456], [5.849, 10.364, 11.789], [5.641, 7.907, 8.641], [8.368, 8.92, 11.651], [8.557, 1.642, 9.724], [8.962, 6.721, 6.432], [3.184, 4.558, 12.028], [8.94, 5.704, 7.712], [10.147, 10.12, 5.396], [3.086, 6.078, 11.389], [7.987, 1.631, 8.228], [7.657, 6.452, 5.462], [0.04, 3.918, 8.869], [5.44, 9.821, 7.359], [5.764, 9.775, 5.752], [8.961, 4.293, 8.508], [3.284, 9.782, 11.947], [6.921, 9.278, 12.313], [0.976, 1.327, 9.16], [3.611, 1.467, 5.833], [2.461, 5.691, 5.32], [5.749, 6.411, 12.642], [8.666, 0.412, 7.431], [9.003, 2.113, 11.201], [1.766, 6.825, 7.567], [0.878, 10.207, 9.043], [6.324, 6.992, 7.506], [7.858, 4.456, 9.722], [3.746, 3.307, 11.099], [6.371, 1.542, 8.3], [6.106, 6.777, 5.9], [9.292, 0.747, 12.011], [8.414, 3.063, 7.578], [5.112, 5.533, 5.497], [1.938, 9.274, 9.868], [1.471, 6.856, 5.958], [6.352, 8.518, 9.836], [9.957, 9.795, 9.741], [4.819, 0.511, 5.156], [2.465, 3.384, 19.394], [8.879, 8.308, 6.837], [5.308, 3.705, 10.612], [3.632, 4.993, 7.544], [3.628, 3.132, 5.51], [2.142, 7.322, 11.864], [10.472, 2.828, 11.138], [9.672, 9.808, 11.334], [6.401, 7.86, 12.842], [1.202, 9.896, 5.903], [1.726, 8.403, 5.423], [6.881, 4.108, 10.993], [1.096, 9.805, 7.507], [4.09, 7.516, 8.586], [7.354, 10.024, 5.424], [7.741, 2.95, 11.791], [2.499, 3.147, 10.031], [0.91, 2.836, 9.785], [10.402, 6.494, 5.69], [4.149, 9.406, 24.41], [9.406, 9.401, 24.422], [5.295, 0.652, 24.844], [3.103, 9.369, 20.646], [6.881, 4.298, 21.025], [0.369, 2.4, 23.025], [6.742, 9.264, 18.613], [5.621, 5.904, 23.025], [5.292, 4.155, 24.839], [6.808, 7.264, 21.13], [4.145, 5.902, 24.409], [8.151, 2.401, 22.839], [5.793, 0.61, 19.475], [1.486, 0.652, 23.307], [5.312, 3.371, 16.047], [3.198, 5.391, 20.676], [5.236, 1.134, 17.313], [8.536, 6.032, 20.7], [0.372, 9.402, 23.026], [8.147, 5.904, 22.838], [5.116, 9.384, 20.375], [3.876, 7.306, 20.541], [0.016, 2.243, 19.394], [1.481, 7.651, 23.303], [5.156, 5.372, 15.972], [8.524, 2.142, 20.605], [7.534, 6.431, 18.793], [2.855, 0.657, 24.782], [10.072, 9.381, 21.13], [0.048, 7.647, 24.837], [5.693, 7.626, 19.623], [5.291, 7.653, 24.84], [5.132, 5.304, 19.407], [6.772, 0.997, 21.144], [8.11, 0.653, 24.8], [0.925, 7.767, 18.877], [4.146, 2.402, 24.412], [10.25, 8.672, 14.692], [2.894, 5.899, 22.82], [1.102, 2.166, 15.374], [1.483, 4.15, 23.304], [2.9, 9.413, 22.822], [7.398, 10.07, 13.704], [5.626, 9.405, 23.03], [8.458, 10.035, 17.922], [9.282, 4.089, 20.622], [2.852, 4.154, 24.778], [9.403, 2.398, 24.421], [0.366, 5.9, 23.021], [2.348, 9.128, 18.826], [8.106, 7.653, 24.795], [6.737, 4.153, 23.321], [0.048, 4.149, 24.839], [7.917, 1.171, 18.836], [2.899, 2.4, 22.821], [1.484, 0.249, 21.041], [2.852, 7.654, 24.772], [9.452, 0.692, 21.351], [0.506, 4.212, 19.462], [1.436, 4.617, 21.213], [9.401, 5.899, 24.42], [1.901, 10.384, 15.232], [8.105, 4.152, 24.795], [8.155, 9.41, 22.839], [1.978, 1.522, 19.371], [0.053, 0.65, 24.842], [9.366, 7.61, 21.414], [6.741, 0.654, 23.324], [1.362, 8.04, 20.984], [5.626, 2.403, 23.031], [6.736, 7.654, 23.322], [4.454, 3.938, 21.253], [5.583, 4.036, 20.209], [10.173, 6.135, 19.346], [1.917, 5.675, 17.29], [0.994, 4.486, 17.338], [7.278, 5.424, 16.362], [10.303, 0.233, 14.941], [10.173, 0.051, 16.884], [9.876, 9.097, 19.092], [3.226, 5.476, 16.498], [2.328, 1.197, 17.4], [6.594, 10.26, 15.042], [5.562, 9.262, 15.296], [5.986, 1.273, 14.904], [1.235, 7.007, 16.953], [4.585, 6.634, 11.551], [3.786, 0.817, 19.923], [10.301, 5.734, 14.596], [8.273, 7.69, 16.749], [5.739, 6.992, 17.262], [7.281, 6.646, 17.301], [9.003, 7.103, 14.567], [3.625, 1.717, 15.365], [2.294, 5.982, 18.823], [2.197, 1.269, 15.908], [7.762, 10.461, 16.013], [5.056, 1.869, 16.044], [5.772, 2.834, 19.329]]}, "structure_after_r2SCAN": {"cell_angstrom": [10.5, 10.5, 30.0], "elements": "O O O Si O Si O Si O O O Si Si O Si O Si O O Si O O O Si Si O O O Si Si O Si O Si O Si O Si O Si O O Si O Si O O O O Si O O O O O O O O O O Si O Si O Si O O O O O Si O Hf Hf O Hf O O O O O O Hf O Hf Hf O Hf O Hf O O O O O Hf Hf Hf O O Hf O Hf O O O O Hf Hf O O O Hf O O O Hf O O Hf O O O Hf O O O O O O Hf O Hf O O O Hf O O Hf O O Hf O P O P O O Po O O O O P O O O O O O O O P Po O O P O P O", "tags": "111010011010001111101001000000111001010101100100101101010011110010001110222112122122121111221112111212121121212122121122212221212111212212121221111111111111111111111111111", "positions_angstrom": [[2.725, 5.81, 9.873], [4.017, 1.83, 11.764], [4.462, 0.288, 9.696], [3.048, 6.274, 8.388], [6.844, 5.393, 12.01], [3.704, 4.766, 5.923], [3.866, 1.414, 7.433], [4.433, 0.3, 11.34], [0.595, 9.39, 12.062], [5.513, 8.206, 5.308], [5.425, 5.852, 14.211], [8.765, 9.824, 6.241], [5.03, 0.634, 8.25], [2.208, 0.648, 5.484], [2.032, 8.912, 11.454], [5.892, 10.344, 11.857], [5.641, 7.903, 8.644], [8.379, 8.95, 11.66], [8.557, 1.652, 9.721], [8.962, 6.721, 6.432], [3.192, 4.55, 12.043], [8.94, 5.704, 7.712], [10.147, 10.12, 5.396], [3.123, 6.079, 11.429], [7.987, 1.631, 8.228], [7.657, 6.452, 5.462], [0.04, 3.918, 8.869], [5.44, 9.821, 7.359], [5.764, 9.775, 5.752], [8.961, 4.293, 8.508], [3.316, 9.778, 11.934], [6.99, 9.298, 12.442], [0.986, 1.337, 9.148], [3.611, 1.467, 5.833], [2.461, 5.691, 5.32], [5.809, 6.416, 12.748], [8.666, 0.412, 7.431], [9.005, 2.12, 11.206], [1.766, 6.825, 7.567], [0.887, 10.214, 9.053], [6.324, 6.992, 7.506], [7.86, 4.464, 9.719], [3.766, 3.307, 11.116], [6.371, 1.542, 8.3], [6.106, 6.777, 5.9], [9.325, 0.768, 12.008], [8.414, 3.063, 7.578], [5.112, 5.533, 5.497], [1.96, 9.289, 9.858], [1.471, 6.856, 5.958], [6.374, 8.542, 9.802], [9.972, 9.806, 9.751], [4.819, 0.511, 5.156], [2.68, 3.289, 19.503], [8.879, 8.308, 6.837], [5.316, 3.736, 10.614], [3.632, 4.993, 7.544], [3.628, 3.132, 5.51], [2.149, 7.327, 11.824], [10.464, 2.852, 11.125], [9.688, 9.819, 11.353], [6.468, 7.864, 12.912], [1.202, 9.896, 5.903], [1.726, 8.403, 5.423], [6.89, 4.13, 11.009], [1.096, 9.805, 7.507], [4.09, 7.516, 8.586], [7.354, 10.024, 5.424], [7.744, 2.958, 11.784], [2.502, 3.142, 10.054], [0.915, 2.842, 9.793], [10.402, 6.494, 5.69], [4.439, 9.415, 24.564], [9.696, 9.41, 24.576], [5.586, 0.662, 24.998], [3.372, 9.381, 20.811], [7.161, 4.27, 21.131], [0.659, 2.41, 23.179], [7.026, 9.247, 18.716], [5.911, 5.914, 23.179], [5.582, 4.165, 24.993], [7.086, 7.269, 21.25], [4.435, 5.912, 24.563], [8.442, 2.41, 22.993], [6.029, 0.645, 19.637], [1.777, 0.662, 23.461], [5.438, 3.371, 16.135], [3.482, 5.432, 20.869], [5.474, 1.136, 17.434], [8.826, 6.031, 20.871], [0.662, 9.412, 23.181], [8.437, 5.914, 22.992], [5.394, 9.399, 20.498], [4.147, 7.34, 20.664], [0.241, 2.227, 19.517], [1.772, 7.661, 23.457], [5.349, 5.374, 16.117], [8.781, 2.182, 20.774], [7.794, 6.374, 18.91], [3.146, 0.667, 24.936], [10.301, 9.419, 21.336], [0.339, 7.656, 24.991], [5.972, 7.644, 19.765], [5.581, 7.662, 24.994], [5.403, 5.315, 19.538], [7.023, 1.023, 21.273], [8.4, 0.662, 24.954], [1.154, 7.785, 19.107], [4.436, 2.412, 24.566], [10.45, 8.505, 14.664], [3.184, 5.909, 22.974], [1.372, 2.024, 15.35], [1.773, 4.16, 23.459], [3.19, 9.423, 22.976], [7.538, 10.084, 13.78], [5.917, 9.415, 23.184], [8.712, 10.068, 18.111], [9.591, 4.094, 20.83], [3.142, 4.163, 24.932], [9.694, 2.408, 24.576], [0.657, 5.909, 23.176], [2.528, 9.211, 18.999], [8.396, 7.663, 24.949], [7.027, 4.163, 23.475], [0.338, 4.159, 24.993], [8.158, 1.205, 18.953], [3.189, 2.41, 22.975], [1.726, 0.25, 21.193], [3.142, 7.664, 24.926], [9.685, 0.721, 21.501], [0.784, 4.184, 19.622], [1.73, 4.642, 21.344], [9.691, 5.908, 24.575], [2.166, 10.247, 15.339], [8.396, 4.161, 24.949], [8.446, 9.42, 22.993], [2.187, 1.439, 19.472], [0.343, 0.659, 24.996], [9.655, 7.608, 21.545], [7.031, 0.663, 23.478], [1.643, 8.033, 21.143], [5.916, 2.412, 23.185], [7.026, 7.663, 23.476], [4.729, 3.962, 21.4], [5.841, 4.043, 20.342], [10.421, 6.111, 19.473], [2.146, 5.713, 17.47], [1.261, 4.502, 17.469], [7.472, 5.33, 16.497], [10.586, 0.032, 15.08], [10.456, -0.138, 16.99], [10.1, 9.124, 19.278], [3.46, 5.54, 16.646], [2.56, 1.181, 17.454], [6.826, 10.268, 15.184], [5.744, 9.318, 15.411], [6.302, 1.311, 15.064], [1.469, 7.041, 17.139], [4.6, 6.642, 11.69], [4.025, 0.818, 20.058], [10.529, 5.57, 14.778], [8.564, 7.55, 16.838], [6.01, 6.985, 17.358], [7.53, 6.561, 17.434], [9.236, 6.92, 14.769], [3.904, 1.577, 15.418], [2.552, 5.978, 18.989], [2.455, 1.168, 15.969], [8.034, 10.362, 16.106], [5.285, 1.853, 16.162], [5.994, 2.847, 19.448]]}, "run_times": ["melt and quench of 2 cells with the learned potential PET-MAD, 64 runs (171 atoms): 2,550 to 6,141 s each on 4 vCPUs (AMD EPYC, Intel Xeon).", "r²SCAN relaxation, 126 runs (171 atoms): 370 to 3,231 s each on 16 vCPUs (AMD EPYC, Intel Xeon).", "HSE06 single point, 4 runs (171 atoms): 713 to 1,000 s each on 16 vCPUs (AMD EPYC)."]}